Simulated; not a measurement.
{"formula": "Rb2NpCl4F2", "space_group": "C2/m", "property": "refractive index and optical absorption", "method": {"name": "r²SCAN+rVV10 by independent particles, moved to HSE06's gap, without excitons, local fields, phonons or spin–orbit coupling", "program": "dft", "known_error": "We have no test on magnets, and in our tests on 54 other crystals with direct gaps over 1.2 eV, it missed the refractive index measured below the gap by 3% on average."}, "notes": ["Spin–orbit coupling, which is left out, splits a partly filled f shell, and may change the gap and this spectrum markedly.", "The onsets share the error of HSE06's gap. We have no test on such magnets, and in our tests on four magnetic dioxides of actinides HSE06 missed the measured gap by 0.3 eV on average.", "Coordinates of k are in the reciprocal axes of the conventional cell.", "The remaining notes are on the crystal's structure and ground state.", "A partly filled 5f shell has several states in r²SCAN, and a calculation can end in one that is up to 0.1 eV per atom above the lowest, with another gap and another ranking of the magnetic orders.", "The ground state's moments on neptunium are the spins alone, without the orbital moments that spin–orbit coupling brings. The real moments on neptunium, and their order, may be quite different, or they may vanish.", "r²SCAN puts the filled 5f levels of neptunium too high and the empty ones too low, so the real gap may be much wider than r²SCAN's, as it was by 1.5 to 2 eV in our tests of three dioxides.", "r²SCAN+rVV10 can choose the wrong magnetic order, or give one to a crystal that really has none."], "caution": "Some of these results are doubtful; see the notes after them.", "values": {"refractive_index_at_long_wavelengths": 1.64, "electronic_permittivity": 2.7, "refractive_index_at_589_nm": 1.66, "refractive_index_at_589_nm_by_polarisation": {"at 48° from c": 1.61, "at 38° from a": 1.68, "along b": 1.7}, "birefringence_at_long_wavelengths": 0.076, "birefringence_at_589_nm": 0.084, "abbe_number": 49, "onset_of_direct_absorption_at_1_per_μm_eV": 3.91, "onset_above_band_gap_eV": 0.15, "onset_of_direct_absorption_at_10_per_μm_eV": 6.33, "direct_absorption_at_589_nm_per_μm": 0, "efficiency_of_an_ideal_solar_cell_0.5_μm_thick_by_direct_absorption_percent": 0.1}, "structure": {"cell": {"a": 11.446, "b": 7.467, "c": 5.593, "beta": 100.07}, "sites": [["Rb", "4i", 0.3355, 0, 0.682], ["Np", "2a", 0, 0, 0], ["Cl", "8j", 0.105, 0.2575, 0.7909], ["F", "4i", 0.144, 0, 0.2877]], "relaxed_in": "r²SCAN+rVV10", "starting_structure": "a calculated one from the Alexandria database"}, "ground_state": {"method": "r²SCAN+rVV10", "program": "dft", "energy_above_hull_meV_per_atom": 16, "magnetic_order": "ferromagnetic", "kind_of_order_is_decided_in_this_method": false}, "notes_on_the_results": {"notes": ["Every transition is moved up by 1.98 eV, which makes the least direct gap 3.83 eV, as in HSE06. The band gap in HSE06 is 3.76 eV, and without phonons nothing is absorbed between the two.", "The transition across r²SCAN+rVV10's least direct gap, at the zone-boundary point k = (0.5, 0.5, −0.5), is forbidden or nearly so: its Kane energy 2|p|²/m is under 0.01 eV. No transition at that point up to 3.0 eV higher has a mean Kane energy of 1 eV.", "Some polarisation reaches 1 per μm at 3.88 eV, but from 3.99 to 5.38 eV none does, and only at 5.42 eV do they all. The first polarisation lies along b and the last at 48° from a, 90° apart. In between, the strongest absorption falls back to 0.00 per μm, at 4.77 eV.", "Up to 11 eV, the mean ε₂, smoothed by 0.1 eV, has 5 peaks, of which the lowest in energy and the most prominent are 1.7 at 7.2 eV, 1.5 at 7.8 eV, 2.5 at 9.6 eV and 2.5 at 10.5 eV.", "The shift exceeds the gap that it corrects, so the strength of the absorption near the edge is uncertain. Where that absorption is strong, the index is uncertain too, even at long wavelengths. In a magnet one shift for all transitions is crude, and those within an ion's own shell, which colour many such crystals, are missing. With Np, spin–orbit coupling could lower the edge by anything from almost nothing to about 1.2 eV, and no value from this spectrum is corrected for that. If p, d or f levels of Np form a band edge, spin–orbit coupling mixes them, which can brighten a weak or forbidden transition, though not one that parity forbids, and can shrink the spread between polarisations. r²SCAN+rVV10 misplaces the f levels of Np, so the transitions from or to them are unreliable.", "A weaker band lies below the main absorption, and the onset at 1 per μm may be either's.", "The remaining notes are on the crystal's structure and ground state.", "The magnetic order is undecided, since the lowest states are too close to rank with confidence.", "The magnetic order is in doubt, since the runs that ranked the orders may have filled the orbitals differently."]}, "run_times": {"this_property": ["HSE06 single point with band energies, 2 runs (9 atoms, 36 k-points, bands at 5 k-points, spin-polarised): 2.3 to 8.4 min each on 16 vCPUs (Intel Xeon).", "PBEsol+U single point, 2 runs (9 atoms, 12 k-points, spin-polarised): 10 to 53 s each on 4 vCPUs (Intel Xeon).", "PBEsol+U search for the lowest filling of the orbitals (9 atoms, 12 k-points, spin-polarised, light settings): 85 s on 4 vCPUs (Intel Xeon).", "r²SCAN+rVV10 single point with independent-particle optics, 2 runs (9 atoms, 192 k-points, spin-polarised): 82 s (1 k-point for the optics, 29 empty bands) and 3.5 min (55 empty bands, k·p interpolation between the k-points) on 16 vCPUs (Intel Xeon).", "Together these used 4.3 vCPU-hours."]}}